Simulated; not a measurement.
{"formula": "K2(H6TeO6)(SeO4)", "space_group": "C2/c", "property": "orbital make-up of the electronic states", "method": {"name": "r²SCAN, with Löwdin's projections of the states", "program": "our DFT code", "known_error": "In our tests on 61 crystals, our DFT code and VASP agreed within 0.05 eV on a centre and 1 point on a share nine times in ten, but another choice of orbitals often changes a share by 10 to 60% of itself, and typically moves a centre by 0.1 eV, or by 0.3 for an early metal's d and 0.7 for a metal's p."}, "notes": ["Our DFT code projects the states on free atoms' orbitals, made orthogonal by Löwdin's method, and our own script averages over energy, so counts and shares are approximate.", "A shell's centre is the mean energy of the middle 80% of its filled states, over all its element's atoms, and its marks are the means around their 10% and 90% points. Its count includes its share of the bonds, so a formally empty shell has one too.", "What a shell has below the lowest energy that is counted, as in the 2s bands of N, O and F, is left out, so its count can be short.", "Energies are from the valence-band top, and states are counted down to −12 eV, or −17 for K 3p and Te 5s. A shell may have gaps between its marks, so its centre is a mean and needn't be a level. Weight in a distant band can pull a mark far out, and the centre too.", "The shares of the highest filled and the lowest empty state are means over any states that are degenerate with them. Those within 0.3 eV can differ, since a flatter band nearby can outweigh that state.", "These states are calculated without spin–orbit coupling, which would split Se 4p and Te 5p.", "The remaining notes are on the crystal's structure and ground state.", "The gap in r²SCAN is typically 20 to 30% too narrow, by our tests."], "caution": "Some of these results are doubtful; see the notes after them.", "values": {"filled_shells": {"K 3p": {"electrons_per_atom": 6.0, "centre_eV": -10.48, "lower_mark_eV": -10.5, "upper_mark_eV": -10.4}, "H 1s": {"electrons_per_atom": 0.3, "centre_eV": -5.72, "lower_mark_eV": -8.6, "upper_mark_eV": -2.9}, "Te 5s": {"electrons_per_atom": 0.8, "centre_eV": -9.95, "lower_mark_eV": -10.3, "upper_mark_eV": -8.2}, "Te 5p": {"electrons_per_atom": 1.4, "centre_eV": -5.66, "lower_mark_eV": -6.6, "upper_mark_eV": -2.8}, "Se 4p": {"electrons_per_atom": 1.4, "centre_eV": -4.72, "lower_mark_eV": -5.7, "upper_mark_eV": -3.3}, "O 2p": {"electrons_per_atom": 5.0, "centre_eV": -2.13, "lower_mark_eV": -6.2, "upper_mark_eV": -0.2}}, "shares_within_0.3_eV_of_the_valence_band_top_percent": {"O 2p": 99, "the rest": 1}, "shares_within_0.3_eV_of_the_conduction_band_bottom_percent": {"O 2p": 35, "Te 5s": 20, "H 1s": 5, "the rest": 40}, "shares_of_the_highest_filled_state_percent": {"O 2p": 99, "the rest": 1}, "shares_of_the_lowest_empty_state_percent": {"O 2p": 30, "Te 5s": 17, "H 1s": 5, "the rest": 47}}, "structure": {"cell": {"a": 11.575, "b": 6.424, "c": 13.753, "beta": 105.98}, "sites": [["K", "8f", 0.1513, 0.1958, 0.6394], ["H", "8f", 0.0951, 0.4824, 0.4326], ["H", "8f", 0.1059, 0.015, 0.8927], ["H", "8f", 0.1618, 0.3009, 0.14], ["Te", "4c", 0.25, 0.25, 0], ["Se", "4e", 0, 0.2878, 0.25], ["O", "8f", 0.0342, 0.4343, 0.1629], ["O", "8f", 0.0982, 0.1113, 0.9474], ["O", "8f", 0.1175, 0.1407, 0.3001], ["O", "8f", 0.1713, 0.4834, 0.4873], ["O", "8f", 0.2326, 0.2208, 0.1353]], "relaxed_in": "r²SCAN", "starting_structure": "a calculated one from the Materials Project"}, "ground_state": {"method": "r²SCAN", "program": "our DFT code", "energy_above_hull_meV_per_atom": 0, "magnetic_order": "none"}, "notes_on_the_results": {"notes": ["The highest energy at which K 3p holds most of the states is −10.44 eV, and the next band begins 0.30 eV above that.", "The rest of the states lies in shells that aren't named, such as most elements' outer s, or in no orbital, as between the atoms. At the conduction-band bottom it is so large that the named shells are a poor description. Most metals' empty p shells aren't projected on, so their neighbours' counts and shares take in part of that weight.", "The remaining notes are on the crystal's structure and ground state.", "The crystal's relaxation began in space group Cc with 40 atoms in the primitive cell, and ended within 0.03 Å of the higher symmetry of space group C2/c."]}, "run_times": {"this_property": ["Our DFT code, r²SCAN single point with density of states (40 atoms, 5×5×5 k-mesh, 10×10×10 k-mesh for the density of states): 5.3 min on 16 vCPUs (AMD EPYC)."]}}